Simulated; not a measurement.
{"title": "CH₃(g) + H* → CH₄(g), at a surface N adatom on H-covered AlN(0001)-2×2 with N adatoms", "sort": "abstraction by a radical", "process": "epitaxy on AlN from the vapour, or its doping, pretreatment or contamination", "equation": "CH₃(g) + H* → CH₄(g)", "surface": "H-covered AlN(0001)-2×2 with N adatoms: the face that ends in Al, with one adatom over a hollow and one rest atom in each 2×2 unit. Each dangling bond bears H. The site is a surface N atom. In the equation, * marks a group on the surface.", "molecules": ["the methyl radical"], "series": [{"series": "abstraction by a radical, as the reaction changes (crystal: AlN; face: (0001)-2×2 with N adatoms; cover of the other sites: H; at a surface N adatom)", "what_changes": "the reaction", "here": "CH₃(g) + H* → CH₄(g)"}, {"series": "abstraction by a radical, as the crystal changes (reaction: CH₃(g) + H* → CH₄(g); face: (0001)-2×2 with N adatoms; cover of the other sites: H; at a surface N adatom)", "what_changes": "the crystal", "here": "AlN"}, {"series": "abstraction by a radical, as the face changes (reaction: CH₃(g) + H* → CH₄(g); crystal: AlN; cover of the other sites: H)", "what_changes": "the face", "here": "(0001)-2×2 with N adatoms, at a surface N adatom"}], "method": {"slab": "The slab has 8 atomic layers, and was built at the bulk's r²SCAN+rVV10 lattice constants. Its lowest two layers are held, as is the underside's ending of H on three dangling bonds in four and BF₃ on the fourth. The top's reconstruction and cover were chosen, and weren't tested against others. For this record DFT relaxed all but the 45 held atoms of the slab's 126 (Al₄₈B₃N₅₁H₁₅F₉), in a periodic cell of 10.75 by 10.75 Å at 120° (1.00 nm²) that is 27.5 Å high.", "dft": "Plane-wave PAW DFT in our DFT code, with a cutoff of 570 eV (around which the plane waves fade out), a 2×2 mesh of k-points shifted from Γ by 0.5 and 0.5 of a step, Gaussian smearing of 0.02 eV and a dipole correction. Each gas is one molecule in a box, at the same cutoff. Structures were converged on r²SCAN+rVV10's own forces, to 0.03 eV/Å unless a doubt says otherwise, by our optimiser, in which a learned potential only chooses the next point. Each energy is then a single point with a search for lower electronic states, magnetic ones included. The values in HSE06-D3(BJ), rev-vdW-DF2, RPBE and ωB97M-V are such single points on r²SCAN+rVV10's structures, and not those methods' own minima or saddles. RPBE has no dispersion term, so can put a state that dispersion binds, as it does a large adsorbed molecule, far too high.", "search": "Paths were searched with the potential PET-MAD (PET-MAD-S 1.6, learned from r²SCAN without spin), with D3(BJ) added. From 1 choice of reacting atoms it relaxed 101 poses with the bonds half made, tried to climb from 7 of them to saddles, and drove the bonds from 10 other starts, and found 17 paths, repeats included. 2 of the lowest paths were then tried in DFT. The record gives one that runs downhill from the gas if there is one, and otherwise the lowest, preferring those without side reactions. Each saddle has a negative curvature in DFT, and was followed down on both sides. A lower path, or another reaction altogether, may exist. Any barrier between the gas and the path's start wasn't searched for in DFT.", "zero_point_terms": "They are harmonic, from the vibrations of 9 atoms at and around the reacting bonds, with all the others held. Each is for r²SCAN+rVV10's own states, and needn't suit a method whose value is between others.", "warnings": "The optimiser's points go through the program's interface for dynamics, which can warn of a trajectory's energy whenever the search jumps to an unrelated structure. A real change of electronic state at a given structure shows against its single point, and is then listed as a doubt."}, "known_errors": ["This sort of step missed our check against measurements. Against 3 measured activation energies for an H atom to take hydrogen from silicon or diamond, with zero-point terms added and the lowest of our mechanisms for each, r²SCAN+rVV10 was off by 0.15 eV on average (131% of their mean size), and too low in each. Most of that error is diamond's, as silicon has almost no barrier.", "In 94 random steps of this kind, a second search with two to four times the tries found a path more than 0.1 eV lower, or one with no barrier, in 6, where barriers averaged 1.0 eV. Six slower ones hadn't ended, and neither search can find a mechanism that wasn't among its routes.", "On our structures, mostly of non-metals, VASP's single points repeated 133 of r²SCAN+rVV10's barriers to 0.008 eV on average (1% of their mean size), and 159 reaction energies to 0.012 eV (1%). A finer k-mesh moved such values by under 0.01 eV on average (under 1%), and by 0.17 eV at most.", "Energies are electronic ones, extrapolated to no smearing, with no zero-point, thermal or entropy terms and no spin–orbit coupling. They hold for this slab and coverage, and the slab's size wasn't varied for this case."], "doubts": ["Some of these results are doubtful; see the notes after them."], "reacting_bonds": {"site_and_mechanism": "the radical bonds to the H atom", "bonds_to_form": ["C127–H125"], "bonds_to_break": ["N119–H125"]}, "outcome": "One saddle was found on the path.", "values": [{"quantity": "barrier", "definition": "The energy of the saddle less that of the adsorbed complex. The path itself starts 0.57 eV above the latter, and no barrier between those two was calculated.", "eV": {"r²SCAN+rVV10": 1.16, "HSE06-D3(BJ)": 1.24, "rev-vdW-DF2": 0.95, "RPBE": 0.73, "ωB97M-V": 1.37}, "agreement": "The slab's 4 methods with dispersion span 0.42 eV, or 36% of r²SCAN+rVV10's value.", "zero_point_term_to_add_eV": {"r²SCAN+rVV10": -0.12}}, {"quantity": "saddle's energy from the gas", "definition": "The energy of the saddle less that of the reactants apart. It's negative where the saddle lies below the gas's level.", "eV": {"r²SCAN+rVV10": 0.48, "HSE06-D3(BJ)": 0.49, "rev-vdW-DF2": 0.3, "RPBE": 0.52, "ωB97M-V": 0.68}, "agreement": "The slab's 4 methods with dispersion agree on the sign, and span 0.38 eV, or 79% of r²SCAN+rVV10's value. RPBE, without dispersion, has the same sign as r²SCAN+rVV10.", "zero_point_term_to_add_eV": {"r²SCAN+rVV10": -0.02}}, {"quantity": "reverse barrier", "definition": "The energy of the saddle less that of the path's end.", "eV": {"r²SCAN+rVV10": 0.16, "HSE06-D3(BJ)": 0.17, "rev-vdW-DF2": 0.11, "RPBE": 0.24, "ωB97M-V": 0.31}, "agreement": "The slab's 4 methods with dispersion span 0.20 eV, or 125% of r²SCAN+rVV10's value.", "zero_point_term_to_add_eV": {"r²SCAN+rVV10": -0.12}}, {"quantity": "adsorption energy, with the surface already a radical", "definition": "The energy of the adsorbed complex less that of the reactants apart. In that state the surface already has unpaired spins, so the gas isn't merely adsorbed. Only places near the reacting sites were searched.", "eV": {"r²SCAN+rVV10": -0.67, "HSE06-D3(BJ)": -0.75, "rev-vdW-DF2": -0.65, "RPBE": -0.22, "ωB97M-V": -0.69}, "agreement": "The slab's 4 methods with dispersion agree on the sign, and span 0.10 eV, or 15% of r²SCAN+rVV10's value. RPBE, without dispersion, has the same sign as r²SCAN+rVV10.", "zero_point_term_to_add_eV": {"r²SCAN+rVV10": 0.1}}, {"quantity": "reaction energy", "definition": "The energy of the products apart less that of the reactants apart. It's negative where the step releases energy. The surface after was relaxed from this path's end, and may not be in its lowest form.", "eV": {"r²SCAN+rVV10": 0.41, "HSE06-D3(BJ)": 0.43, "rev-vdW-DF2": 0.29, "RPBE": 0.25, "ωB97M-V": 0.46}, "agreement": "The slab's 4 methods with dispersion agree on the sign, and span 0.17 eV, or 41% of r²SCAN+rVV10's value. RPBE, without dispersion, has the same sign as r²SCAN+rVV10.", "zero_point_term_to_add_eV": {"r²SCAN+rVV10": 0.09}}, {"quantity": "reaction energy before anything leaves", "definition": "The energy of the path's end less that of the reactants apart.", "eV": {"r²SCAN+rVV10": 0.33, "HSE06-D3(BJ)": 0.32, "rev-vdW-DF2": 0.19, "RPBE": 0.27, "ωB97M-V": 0.37}, "agreement": "The slab's 4 methods with dispersion agree on the sign, and span 0.18 eV, or 55% of r²SCAN+rVV10's value. RPBE, without dispersion, has the same sign as r²SCAN+rVV10.", "zero_point_term_to_add_eV": {"r²SCAN+rVV10": 0.1}}, {"quantity": "desorption energy of what leaves", "definition": "The energy of the products apart less that of the path's end. It includes the surface's relaxation afterwards, and no barrier to it was searched for.", "eV": {"r²SCAN+rVV10": 0.09, "HSE06-D3(BJ)": 0.12, "rev-vdW-DF2": 0.1, "RPBE": -0.02, "ωB97M-V": 0.09}, "agreement": "The slab's 4 methods with dispersion agree on the sign, and span 0.03 eV.", "zero_point_term_to_add_eV": {"r²SCAN+rVV10": -0.01}}], "rate_constants": {"about": "log₁₀ of rates in s⁻¹ over one saddle at one site, by harmonic transition-state theory. Each takes its method's energies, and r²SCAN+rVV10's quantum vibrations of the atoms that the zero-point terms cover, with those under 50 cm⁻¹ raised to that. The spread is that of the methods with dispersion. It isn't the whole error, since tunnelling, other paths, anharmonic motion and the other atoms' entropy are left out. None is given where a barrier is too low for the theory, or from a molecule that the method binds by under 3kT. They haven't been checked against measurements, and aren't rates of growth or etching.", "tables": [{"of": "From the gas over the saddle. It's for a free site and an ideal gas at 1 Torr, and holds while adsorbed molecules mostly desorb again. None is given where they would mostly fill the site.", "rates": [{"celsius": 1100, "log10_per_second": {"r²SCAN+rVV10": 2.3, "HSE06-D3(BJ)": 2.3, "rev-vdW-DF2": 3.0, "RPBE": 2.2, "ωB97M-V": 1.6}, "spread_in_decades": 1.4}, {"celsius": 1350, "log10_per_second": {"r²SCAN+rVV10": 2.7, "HSE06-D3(BJ)": 2.7, "rev-vdW-DF2": 3.3, "RPBE": 2.6, "ωB97M-V": 2.1}, "spread_in_decades": 1.2}, {"celsius": 1600, "log10_per_second": {"r²SCAN+rVV10": 3.0, "HSE06-D3(BJ)": 3.0, "rev-vdW-DF2": 3.5, "RPBE": 2.9, "ωB97M-V": 2.4}, "spread_in_decades": 1.1}]}, {"of": "From the adsorbed complex over the saddle. The molecule can desorb instead, so this doesn't rank gases by how readily they react.", "rates": [{"celsius": 1100, "log10_per_second": {"r²SCAN+rVV10": 9.5, "HSE06-D3(BJ)": 9.2, "rev-vdW-DF2": 10.3, "RPBE": null, "ωB97M-V": 8.7}, "spread_in_decades": 1.6}, {"celsius": 1350, "log10_per_second": {"r²SCAN+rVV10": 10.1, "HSE06-D3(BJ)": 9.9, "rev-vdW-DF2": 10.8, "RPBE": null, "ωB97M-V": 9.5}, "spread_in_decades": 1.3}, {"celsius": 1600, "log10_per_second": {"r²SCAN+rVV10": 10.6, "HSE06-D3(BJ)": 10.4, "rev-vdW-DF2": 11.1, "RPBE": null, "ωB97M-V": 10.0}, "spread_in_decades": 1.1}]}]}, "states": {"about": "All of these are r²SCAN+rVV10's, unless a key names another method. An atom's number is its place in the cell, and a bonded neighbour is any atom within about 1.3 times the sum of the covalent radii, which at a saddle can be a mere contact. Energies count from the surface before the step, with any arriving gas far away. An imaginary wavenumber is from DFT's curvature along a direction that the optimiser's model gave, so its size is a lower limit. Stiff vibrations are the harmonic ones above 1300 cm⁻¹, of the atoms around the reacting bonds alone. Atoms' moments are Hirshfeld's. A slab's gap and edges are those of the whole thin slab at its k-points, surface states and underside included, so they aren't the material's own. Those points omit Γ, so they can overstate even the slab's gap, and serve only to compare states. Where a molecule has no bound empty level, its LUMO is a state of its box. The dipole is the whole cell's, and is positive where its positive end is on top.", "in_order": [{"state": "the surface before the step", "is": "a minimum", "lengths_Å": {"N119–H125": 1.01}, "stiff_vibrations_per_cm": [3555], "bonded_neighbours_Å": {"N119": "H125 1.01, Al10 1.99, Al7 2.00, Al6 2.00", "H125": "N119 1.01"}, "bader_charges_e": {"N119": -1.99, "H125": 0.37}, "gap_eV": {"r²SCAN+rVV10": 4.36, "HSE06-D3(BJ)": 5.11}, "band_edges_from_the_vacuum_eV": {"r²SCAN+rVV10": {"highest_filled": -6.33, "lowest_empty": -1.97}, "HSE06-D3(BJ)": {"highest_filled": -6.86, "lowest_empty": -1.75}}, "dipole_e_Å": 1.11}, {"state": "the arriving gas", "is": "a molecule of CH₃", "stiff_vibrations_per_cm": [1402, 1403, 3118, 3297, 3297], "bonded_neighbours_Å": {"C127": "H128 1.08, H130 1.08, H129 1.08"}, "bader_charges_e": {"C127": -0.1}, "moments_muB": {"molecule": 1.0, "C127": 0.82}, "homo_lumo_gap_eV": {"r²SCAN+rVV10": 3.84, "HSE06-D3(BJ)": 4.4}}, {"state": "the adsorbed complex", "is": "a minimum off the path, the lowest that was found with the gas whole, which may lie at another site", "energy_eV": -0.67, "lengths_Å": {"C127–Al10": 1.99, "H128–Al10": 2.56}, "stiff_vibrations_per_cm": [1413, 1444, 2969, 3033, 3081, 3507], "bonded_neighbours_Å": {"Al10": "N22 1.94, N20 1.94, N24 1.95, C127 1.99", "C127": "H130 1.09, H129 1.10, H128 1.10, Al10 1.99", "H128": "C127 1.10"}, "bader_charges_e": {"Al10": 2.46, "C127": -0.69, "H128": -0.04, "sum over the atoms from the gas": -0.77}, "moments_muB": {"cell": 1.0, "N119": 0.72}, "gap_eV": {"r²SCAN+rVV10": 2.03, "HSE06-D3(BJ)": 2.97}, "dipole_e_Å": 1.05, "other_bonds_since_the_reactants": "Al10–C127 formed, and Al10–N119 parted"}, {"state": "the path's start", "is": "a minimum", "energy_eV": -0.1, "lengths_Å": {"C127–H125": 2.26, "N119–H125": 1.02}}, {"state": "the saddle", "is": "a saddle", "energy_eV": 0.48, "lengths_Å": {"C127–H125": 1.24, "N119–H125": 1.35}, "angles_deg": {"N119–H125–C127": 180}, "imaginary_wavenumber_per_cm": 1025, "stiff_vibrations_per_cm": [1443, 1445, 3058, 3185, 3186], "bonded_neighbours_Å": {"N119": "H125 1.35, Al10 1.99, Al7 1.99, Al6 1.99", "H125": "C127 1.24, N119 1.35", "C127": "H130 1.09, H128 1.09, H129 1.09, H125 1.24"}, "bader_charges_e": {"N119": -1.83, "H125": 0.24, "C127": -0.1}, "moments_muB": {"cell": 1.0, "N119": 0.47, "C127": 0.31}, "gap_eV": {"r²SCAN+rVV10": 1.99, "HSE06-D3(BJ)": 2.95}, "dipole_e_Å": 1.09}, {"state": "the path's end", "is": "a minimum", "energy_eV": 0.33, "lengths_Å": {"C127–H125": 1.09, "N119–H125": 2.25}, "bonded_neighbours_Å": {"N119": "Al6 1.98, Al10 1.98, Al7 1.98", "H125": "C127 1.09", "C127": "H128 1.09, H130 1.09, H129 1.09, H125 1.09"}, "bader_charges_e": {"N119": -1.7, "H125": 0.03, "C127": 0.0}, "moments_muB": {"cell": 1.0, "N119": 0.75}, "gap_eV": {"r²SCAN+rVV10": 2.18, "HSE06-D3(BJ)": 3.16}, "dipole_e_Å": 0.93}, {"state": "the surface after the step", "is": "a minimum", "bonded_neighbours_Å": {"N119": "Al10 1.98, Al7 1.98, Al6 1.99"}, "bader_charges_e": {"N119": -1.69}, "moments_muB": {"cell": 1.0, "N119": 0.78}, "gap_eV": {"r²SCAN+rVV10": 2.18, "HSE06-D3(BJ)": 3.17}, "band_edges_from_the_vacuum_eV": {"r²SCAN+rVV10": {"highest_filled": -6.32, "lowest_empty": -4.14}, "HSE06-D3(BJ)": {"highest_filled": -6.85, "lowest_empty": -3.68}}, "dipole_e_Å": 0.94}, {"state": "the leaving gas", "is": "a molecule of CH₄", "lengths_Å": {"C127–H125": 1.09}, "bonded_neighbours_Å": {"H125": "C127 1.09", "C127": "H130 1.09, H128 1.09, H129 1.09, H125 1.09"}, "bader_charges_e": {"H125": -0.01, "C127": 0.02}, "homo_lumo_gap_eV": {"r²SCAN+rVV10": 9.74, "HSE06-D3(BJ)": 10.18}}]}, "structures": {"about": "Positions in Å of the reacting groups and the atoms that hold them, with the vacuum along +z. The slab is periodic in its plane, so two bonded atoms may be printed a cell apart. The minima and saddles are r²SCAN+rVV10's.", "the path's start": "Al6 3.49 3.27 16.15; Al7 1.09 4.66 16.15; Al10 3.49 6.05 16.15; N119 2.69 4.66 17.33; H125 2.68 4.66 18.35; C127 2.48 4.64 20.60; H128 3.55 4.69 20.71; H129 1.90 5.55 20.55; H130 1.98 3.68 20.54", "the saddle": "Al6 3.50 3.26 16.15; Al7 1.07 4.66 16.15; Al10 3.50 6.06 16.15; N119 2.69 4.66 17.30; H125 2.68 4.66 18.66; C127 2.67 4.66 19.89; H128 3.72 4.69 20.19; H129 2.12 5.55 20.18; H130 2.17 3.74 20.18", "the path's end": "Al6 3.51 3.24 16.15; Al7 1.06 4.66 16.15; Al10 3.51 6.07 16.15; N119 2.69 4.66 17.28; H125 2.71 4.72 19.52; C127 2.71 4.73 20.61; H128 3.73 4.75 20.97; H129 2.17 5.60 20.97; H130 2.22 3.83 20.98"}, "notes_on_the_results": {"doubts": ["The path's start lies 0.57 eV above the adsorbed complex. No path up to it was converged, so a higher saddle may lie there. Or a much easier way may start from that complex.", "In the adsorbed complex the surface's own atoms have moments of 0.9 μB in all, where they had almost none. So an electron has already passed, or a bond has opened, and any value that counts from that state isn't from the unreacted gas.", "In the adsorbed complex, from which the barrier counts, the gas is bonded to Al10 and not to the reacting site. It binds there by 0.67 eV in r²SCAN+rVV10, so much of that value may be its release, and not the reaction's own barrier."]}, "run_times": ["relaxations with the learned potential PET-MAD and D3(BJ) (126 atoms): 55 s on 8 vCPUs (AMD EPYC).", "search for the step's paths with the learned potential PET-MAD and D3(BJ) (130 atoms): 1,229 s on 16 vCPUs (AMD EPYC).", "r²SCAN+rVV10 relaxation in our DFT code, with the learned potential PET-MAD choosing the steps, 3 runs (125 to 130 atoms): 48 to 623 s each on 16 vCPUs (AMD EPYC, Intel Xeon).", "r²SCAN+rVV10 single point in our DFT code, with a search for lower electronic states, 6 runs (125 to 130 atoms): 201 to 575 s each on 16 vCPUs (AMD EPYC, Intel Xeon).", "r²SCAN+rVV10 relaxation of a molecule in our DFT code, with the learned potential PET-MAD choosing the steps, 2 runs (4 to 5 atoms): 22 to 54 s each on 8 vCPUs (AMD EPYC).", "r²SCAN+rVV10 single point of a molecule in our DFT code, with a search for lower electronic states, 2 runs (4 to 5 atoms): 43 to 94 s each on 8 vCPUs (AMD EPYC, Intel Xeon).", "r²SCAN+rVV10 search for saddles and their ends in our DFT code, with the learned potential PET-MAD choosing the steps (130 atoms): 11,532 s on 16 vCPUs (Intel Xeon).", "rev-vdW-DF2 single point of a molecule in our DFT code, with a search for lower electronic states, 2 runs (4 to 5 atoms): 28 to 60 s each on 8 vCPUs (AMD EPYC, Intel Xeon).", "RPBE single point of a molecule in our DFT code, with a search for lower electronic states, 2 runs (4 to 5 atoms): 8 to 18 s each on 8 vCPUs (AMD EPYC, AMD EPYC 9755).", "HSE06-D3(BJ) single point of a molecule in our DFT code, with a search for lower electronic states, 2 runs (4 to 5 atoms): 15 to 21 s each on 8 vCPUs (AMD EPYC, AMD EPYC 9755).", "ωB97M-V single point of a molecule in our DFT code, with a search for lower electronic states, 2 runs (4 to 5 atoms): 45 to 58 s each on 8 vCPUs (AMD EPYC, AMD EPYC 9755).", "rev-vdW-DF2 single point in our DFT code, with a search for lower electronic states (126 atoms): 93 s on 16 vCPUs (AMD EPYC).", "RPBE single point in our DFT code, with a search for lower electronic states (126 atoms): 48 s on 16 vCPUs (AMD EPYC).", "HSE06-D3(BJ) single point in our DFT code, with a search for lower electronic states (126 atoms): 700 s on 16 vCPUs (Intel Xeon).", "ωB97M-V single point in our DFT code, with a search for lower electronic states (126 atoms): 2,924 s on 16 vCPUs (Intel Xeon).", "rev-vdW-DF2 single points on 4 structures in our DFT code, with a search for lower electronic states (130 atoms): 1,290 s on 16 vCPUs (Intel Xeon).", "RPBE single points on 4 structures in our DFT code, with a search for lower electronic states (130 atoms): 671 s on 16 vCPUs (AMD EPYC 9755).", "HSE06-D3(BJ) single points on 4 structures in our DFT code, with a search for lower electronic states (130 atoms): 124 s on one H100.", "ωB97M-V single points on 4 structures in our DFT code, with a search for lower electronic states (130 atoms): 203 s on one H100.", "r²SCAN+rVV10 force constants by finite differences in our DFT code, 5 runs (125 to 130 atoms): 974 to 3,957 s each on 16 vCPUs (AMD EPYC 9755, Intel Xeon, Intel Xeon 6975P-C).", "r²SCAN+rVV10 force constants by finite differences in our DFT code, 2 runs (4 to 5 atoms): 89 to 141 s each on 8 vCPUs (AMD EPYC, AMD EPYC 9755)."]}